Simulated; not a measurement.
{"formula": "AcCd3P3", "space_group": "P6_3/mmc", "property": "spin–orbit splittings at the band edges", "method": {"name": "r²SCAN with spin–orbit coupling", "program": "dft", "known_error": "In our tests on 11 semiconductors with no atom heavier than tellurium, r²SCAN's split-off energies were typically 5% under the measured ones (in Carrier and Wei, arXiv:cond-mat/0403409), while its gaps are usually too narrow, and its spin splittings have had only one test against measurement (Sakano et al., arXiv:1205.3005)."}, "notes": ["The bands, and so the gap, were made self-consistent with spin–orbit coupling, with no atom moved.", "The crystal has an inversion, which with time reversal keeps every level twofold, so no band's spins are split."], "caution": "The crystal's structure or ground state is in some doubt; see the notes after the results.", "values": {"r²SCAN_gap_without_the_coupling_eV": 0.85, "r²SCAN_gap_with_the_coupling_eV": 0.83, "valence_top_at": "Γ", "conduction_bottom_at": "M", "valence_spin_splitting_meV": 0, "valence_spin_splitting_coefficient_α_eV_Å": 0, "conduction_spin_splitting_meV": 0, "conduction_spin_splitting_coefficient_α_eV_Å": 0}, "structure": {"cell": {"a": 4.339, "c": 21.459}, "sites": [["Ac", "2a", 0, 0, 0], ["Cd", "2c", "1/3", "2/3", 0.25], ["Cd", "4f", "1/3", "2/3", 0.63], ["P", "2d", "1/3", "2/3", 0.75], ["P", "4f", "1/3", "2/3", 0.0837]], "relaxed_in": "r²SCAN+rVV10", "starting_structure": "a guess, made by putting other elements into another crystal's structure, and relaxing or resizing it with learned potentials"}, "ground_state": {"method": "r²SCAN+rVV10", "program": "dft", "energy_above_hull_meV_per_atom": 0, "magnetic_order": "none"}, "notes_on_the_results": {"notes": ["Without the coupling, neither edge is a threefold level that lies clear of the other bands, so no split-off energy is given.", "The remaining notes are on the crystal's structure and ground state.", "At its size, the gap in r²SCAN+rVV10 is typically 20 to 40% too narrow, by our tests, and can be under half the real one."]}, "run_times": {"this_property": ["r²SCAN single point, 2 runs (14 atoms): 18 s (54 k-points) and 36 s (162 k-points) on 4 vCPUs (Intel Xeon).", "r²SCAN single point with band energies (14 atoms, 98 k-points, bands at 53 k-points): 24 s on 16 vCPUs (Intel Xeon).", "r²SCAN single point with band energies (14 atoms, 98 k-points, bands at 8 k-points): 29 s on 4 vCPUs (Intel Xeon).", "r²SCAN+SOC single point with band energies (14 atoms, 72 k-points, with a search for the band edges over many further k-points): 4.2 min on 16 vCPUs (Intel Xeon).", "Together these used 80 vCPU-minutes."]}}